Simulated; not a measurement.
{"formula": "AlAs", "space_group": "F-43m", "property": "Bader charges", "method": {"name": "r²SCAN, with Bader's analysis of the density", "program": "our DFT code", "known_error": "In our tests on over 100 crystals, our DFT code's and VASP's mean charges of an element differed by 0.01 e in the median, and by about 0.3 e at most, in perchlorates, where our DFT code's match a calculation with all the electrons."}, "notes": ["A Bader charge is not an oxidation state: in a salt it's usually smaller, and in an alloy it also counts how the atoms share the space.", "Our own script averages the atoms' charges, and gives any maximum of the density on a bond between two like atoms of a non-metal or metalloid to those atoms.", "The remaining notes are on the crystal's structure and ground state.", "The gap in r²SCAN is typically 20 to 30% too narrow, by our tests."], "structure": {"cell": {"a": 5.678}, "sites": [["Al", "4a", 0, 0, 0], ["As", "4c", 0.25, 0.25, 0.25]], "relaxed_in": "r²SCAN", "starting_structure": "a measured one from the Crystallography Open Database"}, "values": {"mean_charges_e": {"Al": 2.08, "As": -2.08}, "mean_basin_volumes_Å3": {"Al": 7.4, "As": 38.4}}, "ground_state": {"method": "r²SCAN", "program": "our DFT code", "energy_above_hull_meV_per_atom": 0, "magnetic_order": "none"}, "run_times": {"this_property": ["Our DFT code, r²SCAN single point with Bader charges (2 atoms, 9×9×9 k-mesh): 2 s on 4 vCPUs (AMD EPYC)."]}}